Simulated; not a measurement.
{"formula": "Ca3Ag4Ge4", "space_group": "Immm", "property": "relaxed structure and formation energy", "method": {"name": "r²SCAN", "program": "dft", "known_error": "On alloys and other crystals with few anions or none in our tests, it missed measured formation enthalpies by 0.05 eV per atom and volumes by 1.5% on average. Its competing phases and elements may have used any of our builds. Put on one zero, their energies agreed within 0.13 meV per atom in nine of ten, but about one magnetic run in fifty ended in another state."}, "notes": ["A learned potential took the relaxation's first steps, and DFT finished it. No distortion of lower symmetry was looked for, except any that an order of spins or orbitals brings, so the crystal may be unstable against one.", "The hull is built from a list of measured and predicted phases of these elements, in the same method. Most of those were relaxed by a learned potential and then loosely by DFT, which in a few left the potential's cell as it was.", "In our tests the cohesive energies of 22 transition metals missed by 0.4 eV per atom on average, and a compound carries its elements' errors in proportion.", "The states at the Fermi level are averaged over about 0.1 eV.", "A label such as Ca1 counts that element's sites, in the structure's order.", "The formation energy is relative to fcc Ca, fcc Ag and diamond Ge.", "Our list of phases has no other structure of this formula, so none was compared."], "structure": {"cell": {"a": 4.391, "b": 7.219, "c": 14.538}, "sites": [["Ca", "2a", 0, 0, 0], ["Ca", "4j", 0.5, 0, 0.3742], ["Ag", "8l", 0, 0.3047, 0.33], ["Ge", "4h", 0, 0.1744, 0.5], ["Ge", "4i", 0, 0, 0.2202]], "relaxed_in": "r²SCAN", "before_relaxation": {"source": "a calculated one from the Alexandria database", "space_group": "Immm", "cell": {"a": 4.424, "b": 7.319, "c": 14.593}, "sites": [["Ca", "2a", 0, 0, 0], ["Ca", "4j", 0.5, 0, 0.3743], ["Ag", "8l", 0, 0.3043, 0.33], ["Ge", "4h", 0, 0.1747, 0.5], ["Ge", "4i", 0, 0, 0.2204]]}}, "values": {"formation_energy_eV_per_atom": -0.406, "energy_above_hull_meV_per_atom": 37, "cohesive_energy_eV_per_atom": 3.43, "band_gap_eV": 0.0, "states_at_fermi_level_per_eV_per_atom": 0.44, "unenhanced_sommerfeld_coefficient_mJ_per_K2_per_mol_of_atoms": 1.04, "density_g_per_cm3": 6.07, "volume_Å3_per_atom": 20.95, "magnetic_order": "none", "dimensions_of_bonding": 3, "is_polar": false, "nearest_neighbours_Å": {"Ge–Ge": 2.52, "Ag–Ge": 2.64, "Ca–Ge": 3.12}, "neighbours": {"Ca1": "6 Ge (2 at 3.20 and 4 at 3.22 Å) and 8 Ag at 3.59 Å", "Ca2": "6 Ge (4 at 3.12 and 2 at 3.14 Å), 6 Ag (4 at 3.17 and 2 at 3.29 Å) and 1 Ca at 3.66 Å", "Ag": "4 Ge (1 at 2.64, 2 at 2.71 and 1 at 2.72 Å), 1 Ag at 2.82 Å and 5 Ca (2 at 3.17, 1 at 3.29 and 2 at 3.59 Å) [2 more Ag at 3.29 Å]", "Ge1": "1 Ge at 2.52 Å, 2 Ag at 2.64 Å and 6 Ca (4 at 3.12 and 2 at 3.22 Å)", "Ge2": "6 Ag (4 at 2.71 and 2 at 2.72 Å) and 3 Ca (2 at 3.14 and 1 at 3.20 Å)"}, "lowest_mixture_of_other_formulas": [{"formula": "CaAgGe", "space_group": "Pnma", "share_of_atoms": 0.545, "formation_energy_eV_per_atom": -0.531, "structure_is_from": "the Materials Project"}, {"formula": "CaGe2", "space_group": "R-3m", "share_of_atoms": 0.273, "formation_energy_eV_per_atom": -0.56, "structure_is_from": "the Materials Project"}, {"formula": "Ag", "share_of_atoms": 0.182}], "energy_above_that_mixture_meV_per_atom": 37}, "notes_on_the_results": {"notes": ["The relaxed crystal is itself among the listed phases, one from Alexandria.", "No lower state came from starting with parallel or opposed spins."]}, "run_times": {"relaxation_and_ground_state": ["The learned potential PET-MAD, first guess at the structure, which DFT may not use (11 atoms): 10 s on 4 vCPUs (AMD EPYC).", "r²SCAN single point, 9 runs (11 atoms): from 11 s (135 k-points, light settings) to 26 s (135 k-points, spin-polarised, light settings) on 4 vCPUs (AMD EPYC), summing to 2.4 min.", "r²SCAN single point, 4 runs: from 12 s (11 atoms, 432 k-points) to 26 s (22 atoms, 96 k-points, spin-polarised, light settings) on 16 vCPUs (AMD EPYC), summing to 69 s.", "r²SCAN relaxation (11 atoms, 160 k-points, 5 steps): 11 s on 16 vCPUs (AMD EPYC).", "r²SCAN single point with band energies (11 atoms, 192 k-points, bands at 171 k-points): 29 s on 16 vCPUs (Intel Xeon).", "Together these used 39 vCPU-minutes."]}}